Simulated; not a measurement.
{"material": "Zn₀.₁₈₇₅Cd₀.₈₁₂₅Se/AlP₀.₂₅Sb₀.₇₅ on GaSb(110)", "family": "junctions between semiconductors of different families", "design": {"substrate": "GaSb", "face": "110", "first": "Zn0.1875Cd0.8125Se", "second": "AlP0.25Sb0.75"}, "junction": "Zn₀.₁₈₇₅Cd₀.₈₁₂₅Se/AlP₀.₂₅Sb₀.₇₅ on GaSb(110)", "substrate": "GaSb", "face": "110", "method": "VASP. Each layer is strained to the substrate's lattice and relaxed in r²SCAN+rVV10. Its band edges are HSE06's, plus the shift that spin–orbit coupling gives the valence edge in r²SCAN. A superlattice of the two, relaxed in r²SCAN, lines them up. An alloy's conduction edge is the centre of its lowest unfolded valley. Its valence edge comes from the centre of its cell's three top levels, split again by the standard three-band formula, with its parents' calculated splitting under this strain and the cell's own strength of spin–orbit coupling.", "check_against_measurements": {"summary": "Against 14 measured junctions between families, the barrier for holes missed by 0.38 eV on average and by up to 0.75. Ten have germanium or its tin alloy as one side, six of them from one laboratory, and all ten steps came out too large in size. Only two join a III–V to a II–VI, and both came out about 0.2 eV too small. The other two, with silicon and copper chloride, came out 0.6 eV too small, and silicon-rich layers were left out of these rules after that was seen. Ten were measured on (001), where the offset depends on the interface's make-up, and all were calculated on (110). Barriers for electrons missed by 0.34 on average, their changes were no better than predicting none, and the gaps weren't scored.", "properties": {"barrier for holes": {"bar": "missed, with values 0.38 eV off on average against a bar of 0.34, though its error in a change is 0.17 where predicting no change has 0.49", "least_change_taken_as_resolved": "0.65 eV"}}, "failed": {"barrier for electrons": "an error in a change of 0.34 eV, against a bar of 0.17 and 0.33 for predicting no change"}}, "limits": "The atoms are at rest and the interfaces abrupt. Each layer is taken as coherent and uniform, whether or not it could be grown so. This method's gaps are mostly too small, by up to about 0.3 eV in cubic III–V compounds, 0.5 in cubic II–VI ones and 0.9 in ZnO, so it can close a narrow gap that is really open. Real interfaces between families mix and dope each other, which is left out. Against the centre of the top levels in cells of 256 atoms, in r²SCAN without spin–orbit coupling, an alloy's valence edge was mostly within 0.04 eV, but up to 0.12 too low in alloys of very unlike anions, whose highest, partly localised level lay up to 0.18 above it. The small cell also mixes the valleys, so the conduction edge can lie 0.3 eV above the cell's lowest level, and is then uncertain by about 0.1.", "definition": "A barrier is the step in energy that a carrier meets in passing from the first layer into the second, as the mean of the superlattice's two interfaces. For electrons it is the second layer's conduction edge less the first's, and for holes the first layer's valence edge less the second's.", "barriers_eV": {"HSE06": {"electrons": 1.014, "holes": -1.08}, "HSE06 with spin–orbit coupling": {"electrons": 1.014, "holes": -1.105}}, "alignment_as_calculated": "of type II, with electrons in the first layer and holes in the second, whose edges lie 0.30 eV apart (within the method's error of touching)", "first_layer": {"material": "Zn0.1875Cd0.8125Se", "cell": "one special quasirandom structure of 32 atoms", "unstrained_a_by_Vegards_law_A": 6.028, "mean_strain_in_plane_percent": 1.34, "strain_along_growth_axis_percent": -1.3, "mean_tensile_stress_in_plane_GPa": 1.2, "mean_bond_lengths_A": {"Cd–Se": 2.656, "Zn–Se": 2.488}, "band_gap_eV": {"HSE06": 1.488, "HSE06 with spin–orbit coupling": 1.403}, "HSE06_valleys_above_conduction_edge_eV": {"Γ": [0.0], "L": [1.71, 1.71, 1.86, 1.86], "X": [2.38, 2.38, 2.33], "Δ": [2.49, 2.49, 2.46]}, "splitting_of_top_two_valence_bands_from_its_parents_under_this_strain_eV": 0.091, "small_cells_own_highest_level_above_the_valence_edge_eV": 0.004, "structure_before_relaxing": {"cell_A": [[8.639, 0.0, 0.0], [0.0, 12.218, 0.0], [0.0, 0.0, 8.457]], "symbols": ["Zn", "Se", "Cd", "Se", "Cd", "Se", "Cd", "Se", "Zn", "Se", "Cd", "Se", "Cd", "Se", "Cd", "Se", "Cd", "Se", "Cd", "Se", "Cd", "Se", "Cd", "Se", "Zn", "Se", "Cd", "Se", "Cd", "Se", "Cd", "Se"], "positions_A": [[0.0, 0.0, 1.057], [0.0, 1.527, 3.171], [2.16, 3.054, 3.171], [2.16, 4.582, 1.057], [0.0, 0.0, 5.286], [0.0, 1.527, 7.4], [2.16, 3.054, 7.4], [2.16, 4.582, 5.286], [0.0, 6.109, 1.057], [0.0, 7.636, 3.171], [2.16, 9.164, 3.171], [2.16, 10.691, 1.057], [0.0, 6.109, 5.286], [0.0, 7.636, 7.4], [2.16, 9.164, 7.4], [2.16, 10.691, 5.286], [4.32, 0.0, 1.057], [4.32, 1.527, 3.171], [6.48, 3.054, 3.171], [6.48, 4.582, 1.057], [4.32, 0.0, 5.286], [4.32, 1.527, 7.4], [6.48, 3.054, 7.4], [6.48, 4.582, 5.286], [4.32, 6.109, 1.057], [4.32, 7.636, 3.171], [6.48, 9.164, 3.171], [6.48, 10.691, 1.057], [4.32, 6.109, 5.286], [4.32, 7.636, 7.4], [6.48, 9.164, 7.4], [6.48, 10.691, 5.286]]}, "structure_after_relaxing": {"cell_A": [[8.639, 0.0, 0.0], [0.0, 12.218, 0.0], [0.0, 0.0, 8.414]], "symbols": ["Zn", "Se", "Cd", "Se", "Cd", "Se", "Cd", "Se", "Zn", "Se", "Cd", "Se", "Cd", "Se", "Cd", "Se", "Cd", "Se", "Cd", "Se", "Cd", "Se", "Cd", "Se", "Zn", "Se", "Cd", "Se", "Cd", "Se", "Cd", "Se"], "positions_A": [[0.0, 0.004, 1.057], [-0.0, 1.47, 3.041], [2.133, 3.073, 3.075], [2.158, 4.802, 1.051], [-0.0, -0.017, 5.261], [-0.0, 1.469, 7.481], [2.131, 3.073, 7.44], [2.153, 4.564, 5.258], [0.0, 6.105, 1.055], [-0.0, 7.547, 3.047], [2.142, 9.115, 3.089], [2.041, 10.807, 1.05], [-0.0, 6.089, 5.259], [-0.0, 7.545, 7.472], [2.142, 9.113, 7.425], [2.16, 10.641, 5.258], [4.32, -0.026, 1.048], [4.32, 1.573, 3.143], [6.507, 3.073, 3.075], [6.481, 4.802, 1.051], [4.32, -0.023, 5.256], [4.32, 1.574, 7.368], [6.508, 3.073, 7.44], [6.486, 4.564, 5.258], [4.32, 6.115, 1.057], [4.32, 7.577, 3.042], [6.497, 9.115, 3.089], [6.598, 10.807, 1.05], [4.32, 6.096, 5.26], [4.32, 7.575, 7.48], [6.498, 9.113, 7.425], [6.479, 10.641, 5.258]]}}, "second_layer": {"material": "AlP0.25Sb0.75", "cell": "one special quasirandom structure of 32 atoms", "unstrained_a_by_Vegards_law_A": 5.989, "mean_strain_in_plane_percent": 2.0, "strain_along_growth_axis_percent": -1.26, "mean_tensile_stress_in_plane_GPa": 2.7, "mean_bond_lengths_A": {"Al–P": 2.455, "Al–Sb": 2.677}, "band_gap_eV": {"HSE06": 1.423, "HSE06 with spin–orbit coupling": 1.313}, "HSE06_valleys_above_conduction_edge_eV": {"X": [0.1, 0.07, 0.0], "Δ": [0.13, 0.11, 0.08], "L": [0.21, 0.23, 0.52, 0.51], "Γ": [0.48]}, "splitting_of_top_two_valence_bands_from_its_parents_under_this_strain_eV": 0.176, "small_cells_own_highest_level_above_the_valence_edge_eV": 0.087, "structure_before_relaxing": {"cell_A": [[8.639, 0.0, 0.0], [0.0, 12.218, 0.0], [0.0, 0.0, 8.37]], "symbols": ["Al", "P", "Al", "P", "Al", "Sb", "Al", "Sb", "Al", "Sb", "Al", "P", "Al", "Sb", "Al", "P", "Al", "Sb", "Al", "Sb", "Al", "Sb", "Al", "Sb", "Al", "Sb", "Al", "Sb", "Al", "Sb", "Al", "Sb"], "positions_A": [[0.0, 0.0, 1.046], [0.0, 1.527, 3.139], [2.16, 3.054, 3.139], [2.16, 4.582, 1.046], [0.0, 0.0, 5.231], [0.0, 1.527, 7.323], [2.16, 3.054, 7.323], [2.16, 4.582, 5.231], [0.0, 6.109, 1.046], [0.0, 7.636, 3.139], [2.16, 9.164, 3.139], [2.16, 10.691, 1.046], [0.0, 6.109, 5.231], [0.0, 7.636, 7.323], [2.16, 9.164, 7.323], [2.16, 10.691, 5.231], [4.32, 0.0, 1.046], [4.32, 1.527, 3.139], [6.48, 3.054, 3.139], [6.48, 4.582, 1.046], [4.32, 0.0, 5.231], [4.32, 1.527, 7.323], [6.48, 3.054, 7.323], [6.48, 4.582, 5.231], [4.32, 6.109, 1.046], [4.32, 7.636, 3.139], [6.48, 9.164, 3.139], [6.48, 10.691, 1.046], [4.32, 6.109, 5.231], [4.32, 7.636, 7.323], [6.48, 9.164, 7.323], [6.48, 10.691, 5.231]]}, "structure_after_relaxing": {"cell_A": [[8.639, 0.0, 0.0], [0.0, 12.218, 0.0], [0.0, 0.0, 8.363]], "symbols": ["Al", "P", "Al", "P", "Al", "Sb", "Al", "Sb", "Al", "Sb", "Al", "P", "Al", "Sb", "Al", "P", "Al", "Sb", "Al", "Sb", "Al", "Sb", "Al", "Sb", "Al", "Sb", "Al", "Sb", "Al", "Sb", "Al", "Sb"], "positions_A": [[0.16, -0.003, 1.177], [0.103, 1.485, 3.104], [2.031, 3.022, 3.003], [2.129, 4.544, 1.089], [0.178, 0.027, 5.08], [0.076, 1.501, 7.332], [2.149, 3.163, 7.475], [2.138, 4.549, 5.205], [0.175, 5.998, 1.051], [0.079, 7.694, 3.103], [2.151, 9.404, 3.134], [2.126, 10.747, 1.07], [0.027, 6.136, 5.229], [0.079, 7.694, 7.356], [2.13, 9.429, 7.316], [2.126, 10.753, 5.197], [4.152, -0.135, 1.058], [4.27, 1.513, 3.113], [6.661, 2.835, 3.12], [6.501, 4.556, 1.075], [4.135, -0.1, 5.214], [4.234, 1.499, 7.34], [6.479, 2.96, 7.322], [6.508, 4.544, 5.19], [4.135, 5.971, 1.075], [4.23, 7.697, 3.103], [6.476, 9.115, 3.108], [6.503, 10.766, 1.068], [4.296, 6.1, 5.203], [4.237, 7.688, 7.35], [6.496, 9.15, 7.345], [6.5, 10.75, 5.203]]}}, "superlattice_before_relaxing": {"cell_A": [[8.639, 0.0, 0.0], [0.0, 12.218, 0.0], [0.0, 0.0, 33.554]], "symbols": ["Zn", "Se", "Cd", "Se", "Cd", "Se", "Cd", "Se", "Zn", "Se", "Cd", "Se", "Cd", "Se", "Cd", "Se", "Cd", "Se", "Cd", "Se", "Cd", "Se", "Cd", "Se", "Zn", "Se", "Cd", "Se", "Cd", "Se", "Cd", "Se", "Zn", "Se", "Cd", "Se", "Cd", "Se", "Cd", "Se", "Zn", "Se", "Cd", "Se", "Cd", "Se", "Cd", "Se", "Cd", "Se", "Cd", "Se", "Cd", "Se", "Cd", "Se", "Zn", "Se", "Cd", "Se", "Cd", "Se", "Cd", "Se", "Al", "P", "Al", "P", "Al", "Sb", "Al", "Sb", "Al", "Sb", "Al", "P", "Al", "Sb", "Al", "P", "Al", "Sb", "Al", "Sb", "Al", "Sb", "Al", "Sb", "Al", "Sb", "Al", "Sb", "Al", "Sb", "Al", "Sb", "Al", "P", "Al", "P", "Al", "Sb", "Al", "Sb", "Al", "Sb", "Al", "P", "Al", "Sb", "Al", "P", "Al", "Sb", "Al", "Sb", "Al", "Sb", "Al", "Sb", "Al", "Sb", "Al", "Sb", "Al", "Sb", "Al", "Sb"], "positions_A": [[0.0, 0.004, 1.057], [0.0, 1.47, 3.041], [2.133, 3.073, 3.075], [2.158, 4.802, 1.051], [8.639, 12.201, 5.261], [0.0, 1.469, 7.481], [2.131, 3.073, 7.44], [2.153, 4.564, 5.258], [0.0, 6.105, 1.055], [0.0, 7.547, 3.047], [2.142, 9.115, 3.089], [2.041, 10.807, 1.05], [8.639, 6.089, 5.259], [0.0, 7.545, 7.472], [2.142, 9.113, 7.425], [2.16, 10.641, 5.258], [4.32, 12.192, 1.048], [4.32, 1.573, 3.143], [6.507, 3.073, 3.075], [6.481, 4.802, 1.051], [4.32, 12.195, 5.256], [4.32, 1.574, 7.368], [6.508, 3.073, 7.44], [6.486, 4.564, 5.258], [4.32, 6.115, 1.057], [4.32, 7.577, 3.042], [6.497, 9.115, 3.089], [6.598, 10.807, 1.05], [4.32, 6.096, 5.26], [4.32, 7.575, 7.48], [6.498, 9.113, 7.425], [6.479, 10.641, 5.258], [0.0, 0.004, 9.47], [0.0, 1.47, 11.455], [2.133, 3.073, 11.488], [2.158, 4.802, 9.465], [8.639, 12.201, 13.674], [0.0, 1.469, 15.895], [2.131, 3.073, 15.854], [2.153, 4.564, 13.671], [0.0, 6.105, 9.469], [0.0, 7.547, 11.461], [2.142, 9.115, 11.503], [2.041, 10.807, 9.464], [8.639, 6.089, 13.673], [0.0, 7.545, 15.886], [2.142, 9.113, 15.839], [2.16, 10.641, 13.672], [4.32, 12.192, 9.462], [4.32, 1.573, 11.557], [6.507, 3.073, 11.488], [6.481, 4.802, 9.465], [4.32, 12.195, 13.67], [4.32, 1.574, 15.782], [6.508, 3.073, 15.854], [6.486, 4.564, 13.671], [4.32, 6.115, 9.471], [4.32, 7.577, 11.456], [6.497, 9.115, 11.503], [6.598, 10.807, 9.464], [4.32, 6.096, 13.674], [4.32, 7.575, 15.894], [6.498, 9.113, 15.839], [6.479, 10.641, 13.672], [0.16, 12.215, 18.005], [0.103, 1.485, 19.931], [2.031, 3.022, 19.83], [2.129, 4.544, 17.916], [0.178, 0.027, 21.908], [0.076, 1.501, 24.16], [2.149, 3.163, 24.302], [2.138, 4.549, 22.032], [0.175, 5.998, 17.878], [0.079, 7.694, 19.931], [2.151, 9.404, 19.962], [2.126, 10.747, 17.898], [0.027, 6.136, 22.056], [0.079, 7.694, 24.184], [2.13, 9.429, 24.144], [2.126, 10.753, 22.025], [4.152, 12.083, 17.885], [4.27, 1.513, 19.941], [6.661, 2.835, 19.947], [6.501, 4.556, 17.902], [4.135, 12.118, 22.041], [4.234, 1.499, 24.168], [6.479, 2.96, 24.15], [6.508, 4.544, 22.017], [4.135, 5.971, 17.902], [4.23, 7.697, 19.931], [6.476, 9.115, 19.936], [6.503, 10.766, 17.895], [4.296, 6.1, 22.03], [4.237, 7.688, 24.178], [6.496, 9.15, 24.172], [6.5, 10.75, 22.031], [0.16, 12.215, 26.368], [0.103, 1.485, 28.295], [2.031, 3.022, 28.194], [2.129, 4.544, 26.279], [0.178, 0.027, 30.271], [0.076, 1.501, 32.523], [2.149, 3.163, 32.665], [2.138, 4.549, 30.395], [0.175, 5.998, 26.241], [0.079, 7.694, 28.294], [2.151, 9.404, 28.325], [2.126, 10.747, 26.261], [0.027, 6.136, 30.419], [0.079, 7.694, 32.547], [2.13, 9.429, 32.507], [2.126, 10.753, 30.388], [4.152, 12.083, 26.248], [4.27, 1.513, 28.304], [6.661, 2.835, 28.31], [6.501, 4.556, 26.265], [4.135, 12.118, 30.404], [4.234, 1.499, 32.531], [6.479, 2.96, 32.513], [6.508, 4.544, 30.38], [4.135, 5.971, 26.265], [4.23, 7.697, 28.294], [6.476, 9.115, 28.299], [6.503, 10.766, 26.258], [4.296, 6.1, 30.394], [4.237, 7.688, 32.541], [6.496, 9.15, 32.535], [6.5, 10.75, 30.394]]}, "superlattice_after_relaxing": {"cell_A": [[8.639, 0.0, 0.0], [0.0, 12.218, 0.0], [0.0, 0.0, 33.554]], "symbols": ["Zn", "Se", "Cd", "Se", "Cd", "Se", "Cd", "Se", "Zn", "Se", "Cd", "Se", "Cd", "Se", "Cd", "Se", "Cd", "Se", "Cd", "Se", "Cd", "Se", "Cd", "Se", "Zn", "Se", "Cd", "Se", "Cd", "Se", "Cd", "Se", "Zn", "Se", "Cd", "Se", "Cd", "Se", "Cd", "Se", "Zn", "Se", "Cd", "Se", "Cd", "Se", "Cd", "Se", "Cd", "Se", "Cd", "Se", "Cd", "Se", "Cd", "Se", "Zn", "Se", "Cd", "Se", "Cd", "Se", "Cd", "Se", "Al", "P", "Al", "P", "Al", "Sb", "Al", "Sb", "Al", "Sb", "Al", "P", "Al", "Sb", "Al", "P", "Al", "Sb", "Al", "Sb", "Al", "Sb", "Al", "Sb", "Al", "Sb", "Al", "Sb", "Al", "Sb", "Al", "Sb", "Al", "P", "Al", "P", "Al", "Sb", "Al", "Sb", "Al", "Sb", "Al", "P", "Al", "Sb", "Al", "P", "Al", "Sb", "Al", "Sb", "Al", "Sb", "Al", "Sb", "Al", "Sb", "Al", "Sb", "Al", "Sb", "Al", "Sb"], "positions_A": [[-0.001, -0.067, 0.956], [-0.001, 1.288, 3.036], [2.136, 2.882, 3.027], [2.151, 4.665, 0.999], [8.646, 12.023, 5.26], [0.015, 1.282, 7.488], [2.146, 2.891, 7.43], [2.158, 4.366, 5.23], [0.007, 6.088, 0.965], [0.007, 7.361, 3.074], [2.141, 8.941, 2.966], [2.05, 10.669, 0.895], [8.653, 5.899, 5.285], [0.018, 7.372, 7.481], [2.152, 8.958, 7.389], [2.159, 10.448, 5.181], [4.327, 12.142, 1.002], [4.324, 1.396, 3.197], [6.506, 2.899, 3.013], [6.472, 4.67, 0.965], [4.317, 12.002, 5.295], [4.328, 1.381, 7.404], [6.517, 2.884, 7.41], [6.496, 4.378, 5.218], [4.292, 6.12, 0.956], [4.31, 7.392, 3.069], [6.495, 8.909, 3.074], [6.592, 10.658, 1.047], [4.32, 5.899, 5.28], [4.325, 7.403, 7.48], [6.509, 8.935, 7.405], [6.485, 10.461, 5.232], [0.023, -0.176, 9.487], [0.005, 1.274, 11.489], [2.143, 2.87, 11.506], [2.176, 4.605, 9.474], [8.655, 11.976, 13.704], [0.085, 1.359, 15.901], [2.155, 3.106, 16.032], [2.167, 4.361, 13.696], [0.024, 5.921, 9.469], [0.005, 7.346, 11.474], [2.143, 8.916, 11.545], [2.055, 10.606, 9.483], [8.65, 5.875, 13.683], [0.093, 7.462, 15.845], [2.142, 9.238, 16.162], [2.161, 10.416, 13.746], [4.331, 12.002, 9.508], [4.338, 1.382, 11.608], [6.519, 2.901, 11.475], [6.498, 4.616, 9.44], [4.312, 11.961, 13.692], [4.221, 1.35, 15.838], [6.469, 2.869, 15.901], [6.48, 4.362, 13.678], [4.333, 5.936, 9.465], [4.333, 7.393, 11.458], [6.513, 8.933, 11.485], [6.615, 10.626, 9.449], [4.316, 5.908, 13.671], [4.221, 7.443, 15.889], [6.485, 8.974, 15.93], [6.485, 10.43, 13.665], [0.142, 12.353, 18.018], [0.092, 1.657, 19.922], [2.022, 3.196, 19.868], [2.118, 4.721, 17.999], [0.169, 0.195, 21.906], [0.068, 1.676, 24.153], [2.145, 3.334, 24.312], [2.133, 4.725, 22.055], [0.154, 6.113, 17.866], [0.074, 7.879, 19.879], [2.149, 9.588, 20.056], [2.128, 10.954, 18.074], [0.021, 6.312, 22.016], [0.074, 7.86, 24.159], [2.127, 9.593, 24.164], [2.123, 10.931, 22.083], [4.163, 12.233, 17.867], [4.272, 1.692, 19.905], [6.661, 3.009, 19.983], [6.499, 4.701, 17.947], [4.134, 12.292, 22.018], [4.234, 1.675, 24.147], [6.475, 3.138, 24.171], [6.505, 4.719, 22.042], [4.142, 6.066, 17.913], [4.228, 7.874, 19.887], [6.471, 9.303, 19.946], [6.497, 10.916, 17.881], [4.294, 6.272, 21.999], [4.234, 7.852, 24.159], [6.491, 9.316, 24.189], [6.495, 10.918, 22.051], [0.151, 12.382, 26.354], [0.099, 1.658, 28.272], [2.025, 3.198, 28.186], [2.124, 4.719, 26.277], [0.156, 0.216, 30.25], [0.013, 1.627, 32.529], [2.131, 3.221, 32.58], [2.123, 4.72, 30.387], [0.168, 6.171, 26.227], [0.08, 7.871, 28.279], [2.15, 9.585, 28.299], [2.122, 10.921, 26.251], [0.006, 6.304, 30.399], [0.022, 7.803, 32.553], [2.118, 9.436, 32.314], [2.12, 10.933, 30.346], [4.15, 12.253, 26.225], [4.258, 1.678, 28.281], [6.652, 2.989, 28.319], [6.496, 4.727, 26.288], [4.143, 12.302, 30.396], [4.295, 1.716, 32.494], [6.497, 3.204, 32.547], [6.508, 4.716, 30.377], [4.13, 6.142, 26.254], [4.219, 7.86, 28.289], [6.468, 9.276, 28.329], [6.495, 10.927, 26.281], [4.303, 6.259, 30.392], [4.288, 7.844, 32.532], [6.506, 9.332, 32.555], [6.498, 10.932, 30.42]]}, "run_times": ["r²SCAN+rVV10 relaxation of a strained layer in VASP, 2 runs (32 atoms): 1,602 to 1,652 s each on 16 vCPUs (AMD EPYC, Intel Xeon).", "r²SCAN and HSE06 levels of a strained layer in VASP, 2 runs (32 atoms): 542 to 2,187 s each on 16 vCPUs (Intel Xeon).", "r²SCAN levels of a strained layer, without and with spin–orbit coupling, in VASP, 2 runs (32 atoms): 517 to 615 s each on 16 vCPUs (AMD EPYC).", "r²SCAN relaxation of the superlattice in VASP (128 atoms): 2,965 s on 60 vCPUs (Intel Xeon)."]}